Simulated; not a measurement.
{"series": "Core levels after adsorption of H2O2 on metals with adsorbed O", "what_changes": "the metal, with its usual cover of O", "about": "These values are gathered from the members' own records, and the series may have further members that aren't given here. A pair of members is compared in the methods that have both. The methods disagree on it if two put it in opposite orders, each by more than any stated margin, and it's otherwise too close to tell if one is within that margin. Signs are counted likewise. A percentage is null where the mean size is within the margin. Agreement between methods doesn't show that they're right.", "quantities": [{"quantity": "O 1s binding energy from the Fermi level, in eV", "methods_and_checks": ["Plane-wave PAW DFT in VASP 6.6.1, as the difference of total energies with and without a core hole, corrected on a surface for the hole's periodic images. Each functional takes the same structure, which r²SCAN+rVV10 in our DFT code relaxed, mostly from a learned potential's proposal. Each element's binding energies are tied to one measured line, so the functionals' agreement on their size shows little, and it's their changes between members that test them. The runs have a frozen core, and on our test molecules r²SCAN's 2p shifts of Al, Si, P and S were on average 6 to 7% larger than all-electron PySCF's, by up to 0.6 eV, and some metals' were off by as large a share or more. A small shift whose initial- and final-state parts nearly cancel can be off by a larger one. A member with unlike atoms of an element gives the sort that its note names. Unless the quantity names an element, that atom can be of another element from one member to the next, as the one that binds comes first. Outside metals each face has its own zero, its vacuum level, so a change of binding energy between faces includes that of their potentials, and spectra wouldn't show it as it stands. Members can differ in their site and coverage, and their own records have the known errors."], "members": [{"member": "Mo(110), with half a layer of O in threefold hollows (2×1)", "note": "1s of O in H2O2, bonded to H and O, and to Mo of the surface", "r²SCAN": 533.14, "RPBE": 533.01, "PBEsol": 533.09}, {"member": "Ir(111), with a quarter layer of O in fcc hollows (2×2)", "note": "1s of O in H2O2, bonded to H and O, and to Ir of the surface", "r²SCAN": 533.22, "RPBE": 533.14, "PBEsol": 533.21}], "agreement": {"margin": 0.1, "all methods": {"on_each_member's_sign": {"agree": 2, "disagree": 0}, "on_each_pair's_order": {"agree": 0, "disagree": 0, "too_close_to_tell": 1}}, "RPBE against r²SCAN": {"on_each_member's_sign": {"agree": 2, "disagree": 0}, "on_each_pair's_order": {"agree": 0, "disagree": 0, "too_close_to_tell": 1}, "mean_difference": -0.105, "mean_absolute_difference_as_percent_of_the_mean_size": 0.0, "mean_absolute_difference_in_changes_between_members_as_percent_of_their_mean_size": null}, "PBEsol against r²SCAN": {"on_each_member's_sign": {"agree": 2, "disagree": 0}, "on_each_pair's_order": {"agree": 0, "disagree": 0, "too_close_to_tell": 1}, "mean_difference": -0.03, "mean_absolute_difference_as_percent_of_the_mean_size": 0.0, "mean_absolute_difference_in_changes_between_members_as_percent_of_their_mean_size": null}}}, {"quantity": "shift from free H2O2's O bonded to H and O, in eV", "methods_and_checks": ["Plane-wave PAW DFT in VASP 6.6.1, as the difference of total energies with and without a core hole, corrected on a surface for the hole's periodic images. Each functional takes the same structure, which r²SCAN+rVV10 in our DFT code relaxed, mostly from a learned potential's proposal. Each element's binding energies are tied to one measured line, so the functionals' agreement on their size shows little, and it's their changes between members that test them. The runs have a frozen core, and on our test molecules r²SCAN's 2p shifts of Al, Si, P and S were on average 6 to 7% larger than all-electron PySCF's, by up to 0.6 eV, and some metals' were off by as large a share or more. A small shift whose initial- and final-state parts nearly cancel can be off by a larger one. A member with unlike atoms of an element gives the sort that its note names. Unless the quantity names an element, that atom can be of another element from one member to the next, as the one that binds comes first. Outside metals each face has its own zero, its vacuum level, so a change of binding energy between faces includes that of their potentials, and spectra wouldn't show it as it stands. Members can differ in their site and coverage, and their own records have the known errors."], "members": [{"member": "Mo(110), with half a layer of O in threefold hollows (2×1)", "note": "1s of O in H2O2, bonded to H and O, and to Mo of the surface; counted from free H2O2's O bonded to H and O", "r²SCAN": -2.65, "RPBE": -2.94, "PBEsol": -2.72}, {"member": "Ir(111), with a quarter layer of O in fcc hollows (2×2)", "note": "1s of O in H2O2, bonded to H and O, and to Ir of the surface; counted from free H2O2's O bonded to H and O", "r²SCAN": -1.95, "RPBE": -2.24, "PBEsol": -2.03}], "agreement": {"margin": 0.1, "all methods": {"on_each_member's_sign": {"agree": 2, "disagree": 0}, "on_each_pair's_order": {"agree": 1, "disagree": 0}}, "RPBE against r²SCAN": {"on_each_member's_sign": {"agree": 2, "disagree": 0}, "on_each_pair's_order": {"agree": 1, "disagree": 0}, "mean_difference": -0.29, "mean_absolute_difference_as_percent_of_the_mean_size": 12.6, "mean_absolute_difference_in_changes_between_members_as_percent_of_their_mean_size": 0.0}, "PBEsol against r²SCAN": {"on_each_member's_sign": {"agree": 2, "disagree": 0}, "on_each_pair's_order": {"agree": 1, "disagree": 0}, "mean_difference": -0.075, "mean_absolute_difference_as_percent_of_the_mean_size": 3.3, "mean_absolute_difference_in_changes_between_members_as_percent_of_their_mean_size": 1.4}}}, {"quantity": "shift from the substrate's own line, of a surface atom that the species has changed, in eV", "methods_and_checks": ["Plane-wave PAW DFT in VASP 6.6.1, as the difference of total energies with and without a core hole, corrected on a surface for the hole's periodic images. Each functional takes the same structure, which r²SCAN+rVV10 in our DFT code relaxed, mostly from a learned potential's proposal. Each element's binding energies are tied to one measured line, so the functionals' agreement on their size shows little, and it's their changes between members that test them. The runs have a frozen core, and on our test molecules r²SCAN's 2p shifts of Al, Si, P and S were on average 6 to 7% larger than all-electron PySCF's, by up to 0.6 eV, and some metals' were off by as large a share or more. A small shift whose initial- and final-state parts nearly cancel can be off by a larger one. A member with unlike atoms of an element gives the sort that its note names. Unless the quantity names an element, that atom can be of another element from one member to the next, as the one that binds comes first. Outside metals each face has its own zero, its vacuum level, so a change of binding energy between faces includes that of their potentials, and spectra wouldn't show it as it stands. Members can differ in their site and coverage, and their own records have the known errors."], "members": [{"member": "Mo(110), with half a layer of O in threefold hollows (2×1)", "note": "3d5/2 of surface Mo bonded to O and 10 Mo, and to O of the species", "r²SCAN": 0.18, "RPBE": 0.14, "PBEsol": 0.15}, {"member": "Ir(111), with a quarter layer of O in fcc hollows (2×2)", "note": "4f7/2 of surface Ir bonded to 9 Ir, and to O of the species", "r²SCAN": -0.34, "RPBE": -0.35, "PBEsol": -0.33}], "agreement": {"margin": 0.1, "all methods": {"on_each_member's_sign": {"agree": 2, "disagree": 0}, "on_each_pair's_order": {"agree": 1, "disagree": 0}}, "RPBE against r²SCAN": {"on_each_member's_sign": {"agree": 2, "disagree": 0}, "on_each_pair's_order": {"agree": 1, "disagree": 0}, "mean_difference": -0.025, "mean_absolute_difference_as_percent_of_the_mean_size": 9.6, "mean_absolute_difference_in_changes_between_members_as_percent_of_their_mean_size": 5.8}, "PBEsol against r²SCAN": {"on_each_member's_sign": {"agree": 2, "disagree": 0}, "on_each_pair's_order": {"agree": 1, "disagree": 0}, "mean_difference": -0.01, "mean_absolute_difference_as_percent_of_the_mean_size": 7.7, "mean_absolute_difference_in_changes_between_members_as_percent_of_their_mean_size": 7.7}}}]}